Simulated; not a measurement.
{"formula": "Ba3Al2N4", "space_group": "Pnna", "property": "surface energy and band edges", "of": {"face": "(0 0 1)", "termination": "3 Ba, with 2 N at 0.45 Å beneath it as cut"}, "method": {"name": "r²SCAN on a slab, with HSE06 for the band edges that are marked so", "program": "dft", "known_error": "In our tests on ten faces, ionisation energies were on average 0.4 eV off in HSE06 and 0.8 in r²SCAN, and up to 1.1 and 1.7 too low (MgO), and seven faces' affinities 0.3 and 0.4 eV off on average, and up to 0.9 and 1.2; the surface energy is untested."}, "notes": ["The band edges are the crystal's own, and leave out the face's states in the gap.", "The cut breaks 19.0 Ba–N (2.71 to 3.34 Å) bonds per nm², for the two new faces together.", "The slab is bare and stoichiometric. A learned potential (PET-OMat) chose its cut and starting positions, from which r²SCAN relaxed it, with its middle held. A reconstruction may have been missed.", "The remaining notes are on the crystal's structure and ground state.", "The gap in r²SCAN is typically 20 to 30% too narrow, by our tests."], "caution": "Some of these results are doubtful; see the notes after them.", "structure": {"cell": {"a": 6.208, "b": 10.192, "c": 10.07}, "sites": [["Ba", "4c", 0.25, 0, 0.0925], ["Ba", "8e", 0.1174, 0.156, 0.4144], ["Al", "4c", 0.25, 0, 0.7682], ["Al", "4d", 0.6736, 0.25, 0.25], ["N", "8e", 0.0354, 0.0991, 0.6721], ["N", "8e", 0.1436, 0.6452, 0.633]], "relaxed_in": "r²SCAN", "starting_structure": "a calculated one from the Materials Project", "slab": {"atoms": 108, "thickness_A": 30.2, "surface_cell": {"a": 6.21, "b": 10.19, "gamma": 90.0}}}, "values": {"surface_energy_J_per_m2": 0.73, "ionisation_energy_eV": 1.45, "electron_affinity_eV": -0.57, "ionisation_energy_hse06_eV": 1.69, "electron_affinity_hse06_eV": -0.91, "gap_at_face_eV": 0.53, "empty_surface_states_below_conduction_bottom_eV": 1.5, "tensile_surface_stress_averaged_over_directions_N_per_m": 1.5, "outer_atoms_move_out_from_slab_middle_A": {"Ba": {"least": -0.16, "greatest": 0.6}}}, "ground_state": {"method": "r²SCAN", "program": "dft", "energy_above_hull_meV_per_atom": 0, "magnetic_order": "none"}, "notes_on_the_results": {"notes": ["The ionisation energy lies outside the usual range, so it may be wrong.", "Relaxing moves Ba atoms by up to 1.3 Å, so the values are of a face that has rearranged, and may no longer end as it was cut.", "The lowest of the face's empty states lies only 0.92 eV under the vacuum level, and so may reach well outside the face."]}, "run_times": {"this_property": ["The learned potential PET-OMat, first guess at the structure, which DFT may not use (36 atoms): 8 s on 4 vCPUs (Intel Xeon).", "The learned potential PET-OMat, screening and relaxations of candidate slabs, 4 runs: from 83 s (at most 128 atoms, 1 face) to 11 min (at most 128 atoms, 12 faces) on 16 vCPUs, summing to 18 min.", "r²SCAN relaxation in a fixed cell, 6 runs (cell with vacuum): from 39 s (72 atoms, 6 k-points, 6 steps) to 2.2 min (108 atoms, 9 k-points, 7 steps) on 16 vCPUs (AMD EPYC), summing to 8.1 min.", "r²SCAN single point, 12 runs: from 14 s (36 atoms, 54 k-points) to 88 s (108 atoms, 15 k-points, cell with vacuum) on 16 vCPUs, summing to 7.5 min.", "r²SCAN single point (36 atoms, 32 k-points): 36 s on 4 vCPUs (AMD EPYC).", "r²SCAN single point with band energies, 3 runs (108 atoms, cell with vacuum): from 2.1 min (15 k-points, bands at 17 k-points) to 2.8 min (9 k-points, bands at 14 k-points) on 16 vCPUs (AMD EPYC), summing to 7.2 min.", "r²SCAN single point with band energies, 2 runs (36 atoms, bands at 1 k-point): 30 s (12 k-points) and 33 s (16 k-points) on 4 vCPUs (AMD EPYC).", "HSE06 single point with band energies (36 atoms, 16 k-points, bands at 2 k-points): 24 s on 32 vCPUs (AMD EPYC).", "HSE06 single point, 3 runs (72 atoms, cell with vacuum): from 65 min (4 k-points) to 2.6 h (6 k-points) on 16 vCPUs (AMD EPYC), summing to 5.3 h.", "Together these used 97 vCPU-hours.", "These runs were for 3 cuts of its faces together."]}}